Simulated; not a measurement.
{"defect": "Al in place of Pt", "place": "in the electrode's outer plane at interface 1", "stack": "monoclinic HfO₂(010) between Pt(111) electrodes", "series": ["The electrode's outermost Pt site at interface 1, in a stack of monoclinic HfO₂(010) between Pt(111) electrodes, by what takes it", "Al in place of Pt, in a stack of monoclinic HfO₂(010) between Pt(111) electrodes, by its depth"], "model": "The clean cell has 248 atoms and an area of 107 Å², with sides of 11.0 and 10.2 Å. It repeats the electrode and the oxide with no vacuum, so it's a shorted capacitor with two interfaces, whose outer planes of metal are 21.2 Å apart. The electrode is 5 atomic planes of fcc Pt(111). It's strained by +2.0% and −2.7% in the plane, to fit the oxide, which has r²SCAN's lattice. The oxide has its exact formula, with no further oxygen for the electrode. From interface 1 to 2, its planes of 8 cations have 8, 16, 16, 16, 16, 16, 16 and 8 O atoms before, between and after them. The learned potential PET-MAD annealed its faces from 2200 K, with springs that kept the electrode whole and the layers from mixing. r²SCAN took the lowest of 3 such stacks, tried 28 local disturbances on it (none of the last round lowered it by over 0.06 eV), and relaxed its atoms and period. It is one model, and a real interface has many structures.", "method": "Plane-wave PAW DFT, with waves that fade out about a cutoff of 510 eV and end at 561, a shifted 2×2×1 k-mesh and 0.2 eV of Gaussian smearing, extrapolated to none. The meta-GGA r²SCAN relaxed all the atoms. The screened hybrid HSE06, the meta-GGA LAK and the GGA PBEsol are single points on its structures. Each functional's last run had a search for lower electronic states, and a free spin unless a note says otherwise. A hybrid gives the oxide the widest gap of these, and is the least suited to the metal. The learned potential PET-MAD relaxed 11 starts at this site. r²SCAN relaxed 3 of the resulting forms. Before r²SCAN's lowest form was chosen, another learned potential relaxed 64 distortions of the best so far, which gave no new form to try. The lattice is the clean stack's. Every formation energy includes r²SCAN's step to a 4×4×1 mesh, which is −0.00 eV. The oxide's band edges are its bulk's in the same functional, lined up by the potential at its inner atoms. The cell is neutral, so any charge on the defect comes from the electrodes, whose Fermi level sets it. Every value is for this cell's 9.4 × 10¹³ defects per cm², with no correction to a lone defect. Inside the oxide that density favours smaller charges, lowers a positive defect's levels and raises a negative one's. No value has vibrations or temperature.", "known_errors": "Against 10 measured barriers for electrons, in stacks with stoichiometric interfaces, HSE06 was 1.34 eV off on average (42% of their size), mostly too low. That failed our check, as it did no better between like cases than predicting no change. Against 8 measured barriers for electrons, in stacks with oxidised interfaces, HSE06 was 0.80 eV off on average (25% of their size), mostly too low. That failed our check, as it did no better between like cases than predicting no change. A defect's shift of the barrier had the measured sign in 9 of 9 cases in HSE06, as a median over sites, though 7 of those medians were under 0.1 eV. No formation energy or size of a shift was checked. Where this model's barriers differ from a real gate's, a defect inside the oxide can take another charge there, and its energy differs by about its charge times that. In r²SCAN, doubling the cell's area (at one k-point) lowered the formation energies of charged defects inside the oxide by 0.07 to 0.21 eV in HfO₂ (four cases, averaging 3.5% of their mean size) and by 0.4 to 0.5 eV in SiO₂ (three, 23%). It moved two in amorphous Al₂O₃ by −0.1 and +0.7 eV, the second of which had rebuilt the small cell's glass, and two at an interface by up to 0.06 eV. A harder search, from other random starts, agreed within 0.02 eV in 22 of 23 sampled cases, and lowered one O vacancy in a glass by 1.4 eV (23%). Both used only PET-MAD. Further starts from another learned potential lowered 5 of 50 cases by over 0.1 eV, by a median of 0.4 eV (19%) and up to 4.8, and the method says whether this case had those. No search annealed, so a lower form can still be missed, above all in a glass.", "notes": ["With a free spin HSE06 makes a false magnet of this electrode (0.34 μB on its average atom), so its values here have no spin.", "With a free spin LAK makes a false magnet of this electrode (0.29 μB on its average atom), so its values here have no spin."], "conventions": "A formation energy exchanges atoms with fcc Al and fcc Pt. A solid element has its r²SCAN structure and no spin, and a hybrid's energy for a metal is a doubtful zero. Edges and peaks count from the Fermi level, and the near atoms' places from the defect, with z rising through the oxide from interface 1 to 2. The barrier runs from the Fermi level to the oxide's conduction edge. The bands' shift fades towards a far electrode because the two are shorted. The barrier's shift follows that of the bands back to the nearer interface, and a positive one raises the electrode's effective work function.", "the_site_in_the_clean_stack_in_r²SCAN": [{"atom": "Pt68", "bonds_angstrom": ["O 2.04", "Pt 2.71", "Pt 2.78", "Pt 2.78", "Pt 2.82", "Pt 2.82", "Pt 2.82", "Pt 2.83", "Pt 2.84", "Pt 3.05"], "bader_charge": 0.22}], "formation_energy_eV": {"HSE06": -3.48, "LAK": -3.09, "r²SCAN": -3.25, "PBEsol": -3.13}, "electron_barrier_of_the_clean_interface_eV": {"HSE06": 2.74, "LAK": 2.38, "r²SCAN": 2.26, "PBEsol": 1.93}, "shift_of_that_barrier_eV": {"HSE06": -0.03, "LAK": -0.02, "r²SCAN": -0.02, "PBEsol": -0.02}, "agreement_of_the_functionals": {"formation_energy": "the same sign in all, with a spread of 0.39 eV, or 12% of its mean size", "shift_of_the_barrier": "within 0.02 eV of zero in some, with a spread of 0.01 eV"}, "relaxed_structure": {"r²SCAN": {"bonds_angstrom": {"Al249": {"O87": 1.81, "Pt53": 2.67, "Pt65": 2.73, "Pt80": 2.73, "Pt72": 2.74, "Pt71": 2.8, "Pt67": 2.83, "Pt50": 2.84, "Pt54": 2.91}}, "largest_move_of_a_host_atom_angstrom": {"within 5 Å": 0.17, "beyond": 0.05}, "near_atoms_angstrom": {"Al249": [0.0, 0.0, 0.0], "O87": [0.05, -0.34, 1.77], "Pt53": [-0.04, -1.51, -2.2], "Pt65": [-1.11, 2.49, -0.19], "Pt80": [-2.73, -0.02, -0.09], "Pt72": [2.74, 0.12, -0.12], "Pt71": [1.26, -2.5, 0.02], "Pt67": [-1.49, -2.41, 0.06], "Pt50": [-1.31, 0.88, -2.35], "Pt54": [1.4, 0.89, -2.39], "Pt69": [1.61, 2.58, -0.29], "O84": [-1.06, 2.4, 1.84], "O83": [-2.63, 0.0, 1.94], "Hf91": [1.81, -0.96, 2.7], "O81": [2.81, 0.56, 1.84], "Hf95": [-1.43, -1.29, 2.98], "Pt57": [2.7, -1.51, -2.26]}}}, "other_minima_without_the_electronic_search": {"r²SCAN": [{"eV_higher": 0.36, "bonded_to": "three Pt and two O"}]}, "electrons": {"HSE06": {"oxide_edges_nearest_the_defect_in_the_clean_stack_eV": {"valence": -2.94, "conduction": 2.74}, "bader_charges": {"Al249": 2.25, "O87": -1.48, "Pt53": -0.25, "Pt65": -0.03, "Pt80": 0.0, "Pt72": -0.05, "Pt71": -0.02}, "their_changes_from_the_clean_stack": {"O87": -0.31, "Pt53": -0.24, "Pt65": -0.25, "Pt80": -0.21, "Pt72": -0.26, "Pt71": -0.13}, "shift_of_the_oxide's_bands_eV_by_distance_from_that_interface": {"4 Å": -0.02, "8 Å": -0.02, "11 Å": -0.02, "14 Å": -0.02, "17 Å": -0.02}}, "LAK": {"oxide_edges_nearest_the_defect_in_the_clean_stack_eV": {"valence": -2.42, "conduction": 2.38}, "bader_charges": {"Al249": 2.3, "O87": -1.47, "Pt53": -0.27, "Pt65": -0.04, "Pt80": -0.01, "Pt72": -0.06, "Pt71": -0.03}, "their_changes_from_the_clean_stack": {"O87": -0.29, "Pt53": -0.26, "Pt65": -0.26, "Pt80": -0.22, "Pt72": -0.27, "Pt71": -0.13}, "shift_of_the_oxide's_bands_eV_by_distance_from_that_interface": {"4 Å": -0.02, "8 Å": -0.02, "11 Å": -0.01, "14 Å": -0.01, "17 Å": -0.02}}, "r²SCAN": {"oxide_edges_nearest_the_defect_in_the_clean_stack_eV": {"valence": -2.32, "conduction": 2.26}, "bader_charges": {"Al249": 2.28, "O87": -1.45, "Pt53": -0.26, "Pt65": -0.05, "Pt80": -0.02, "Pt72": -0.07, "Pt71": -0.04}, "their_changes_from_the_clean_stack": {"O87": -0.31, "Pt53": -0.26, "Pt65": -0.26, "Pt80": -0.22, "Pt72": -0.27, "Pt71": -0.14}, "spin_on_the_near_atoms_muB": 0.0, "shift_of_the_oxide's_bands_eV_by_distance_from_that_interface": {"4 Å": -0.02, "8 Å": -0.02, "11 Å": -0.02, "14 Å": -0.01, "17 Å": -0.01}}, "PBEsol": {"oxide_edges_nearest_the_defect_in_the_clean_stack_eV": {"valence": -2.05, "conduction": 1.93}, "bader_charges": {"Al249": 2.17, "O87": -1.4, "Pt53": -0.24, "Pt65": -0.05, "Pt80": -0.02, "Pt72": -0.07, "Pt71": -0.04}, "their_changes_from_the_clean_stack": {"O87": -0.31, "Pt53": -0.24, "Pt65": -0.24, "Pt80": -0.2, "Pt72": -0.25, "Pt71": -0.13}, "spin_on_the_near_atoms_muB": 0.0, "shift_of_the_oxide's_bands_eV_by_distance_from_that_interface": {"4 Å": -0.02, "8 Å": -0.02, "11 Å": -0.01, "14 Å": -0.01, "17 Å": -0.01}}}, "run_times": ["search of the defect's forms with the learned potential PET-MAD (248 atoms): 177 s on 16 vCPUs (AMD EPYC).", "relaxation with r²SCAN, 4 runs (248 atoms): 144 to 902 s each on 16 vCPUs (AMD EPYC, Intel Xeon, Intel Xeon 6975P-C).", "single point with r²SCAN, 4 runs (248 atoms): 320 to 2,184 s each on 32 vCPUs (AMD EPYC, AMD EPYC 9755).", "relaxations with a learned potential, and not DFT (248 atoms): 11 s on one shared H100.", "single point with HSE06, 2 runs (248 atoms): 98 to 614 s each on one H200.", "single point with HSE06 (248 atoms): 6,052 s on 60 vCPUs (Intel Xeon).", "single point with LAK (248 atoms): 2,996 s on 32 vCPUs (AMD EPYC).", "single point with LAK, 2 runs (248 atoms): 590 to 980 s each on 16 vCPUs (AMD EPYC, Intel Xeon 6975P-C).", "single point with PBEsol, 2 runs (248 atoms): 451 to 1,845 s each on 32 vCPUs (AMD EPYC, AMD EPYC 9755)."]}